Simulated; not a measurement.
{"formula": "ZnSe", "space_group": "F-43m", "property": "effective masses", "method": {"name": "r²SCAN without spin–orbit coupling or phonons, as the bare bands' conductivity masses, averaged over each edge's carriers at 300 K", "program": "The DFT code and BoltzTraP2 26.3.1", "known_error": "In our tests against HSE06 with spin–orbit coupling, r²SCAN's mean masses were 8% off for the electrons of 12 semiconductors and 13% off for the holes of nine, which were mostly too light."}, "notes": ["The distance to the next band is the least at one k-point, among the states within 0.1 eV of the edge.", "Spin–orbit coupling splits a degenerate valence top, and in our tests on nine cubic crystals made the holes' density-of-states mass 1.8 times lighter.", "The remaining notes are on the crystal's structure and ground state.", "The gap in r²SCAN is typically 20 to 30% too narrow, by our tests."], "values": {"electron_mass_mₑ": 0.13, "electron_density_of_states_mass_mₑ": 0.13, "effective_density_of_conduction_states_at_300_K_per_cm3": 1.2e+18, "conduction_bottom_at": "Γ", "distance_to_the_next_conduction_band_eV": 4.3, "hole_mass_mₑ": 0.65, "hole_density_of_states_mass_mₑ": 2.0, "effective_density_of_valence_states_at_300_K_per_cm3": 6.9e+19, "valence_top_at": "Γ", "distance_to_the_next_valence_band_eV": 0.0}, "measured": ["The measured electron mass is 0.13 mₑ (quoted by Karazhanov et al., arXiv:cond-mat/0608107, 2006).", "The measured hole mass is 0.57 mₑ, for the heavy hole along [100] (quoted by Karazhanov et al., arXiv:cond-mat/0608107, 2006).", "Measured: electron mass 0.16 m_e (cubic).", "Measured: electron mass 0.17 m_e (zincblende, 300 K, density-of-states).", "Measured: electron mass 0.1451 m_e (polaron mass, cyclotron resonance).", "Measured: hole mass 0.6 m_e (zincblende, 300 K).", "Measured: hole mass 0.6 m_e (zincblende)."], "structure": {"cell": {"a": 5.666}, "sites": [["Zn", "4a", 0, 0, 0], ["Se", "4c", 0.25, 0.25, 0.25]], "relaxed_in": "r²SCAN", "starting_structure": "a measured one from the Crystallography Open Database"}, "ground_state": {"method": "r²SCAN", "program": "dft", "energy_above_hull_meV_per_atom": 0, "magnetic_order": "none"}, "notes_on_the_results": {"notes": ["Three bands meet at the valence top."]}, "run_times": {"this_property": ["r²SCAN single point with band energies, 6 runs (2 atoms, 6×6×6 k-mesh): from 2 s (bands at 86 k-points) to 5 s (bands at 320 k-points) on 4 vCPUs (AMD EPYC), summing to 20 s.", "BoltzTraP2, band interpolation and Boltzmann transport (2 atoms, 4 bands, 384 irreducible k-points): 28 s on 4 vCPUs (AMD EPYC).", "Together these used 3.2 vCPU-minutes."]}}